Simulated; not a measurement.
{"formula": "BaUP2S8", "space_group": "P4_2/mbc", "property": "electric field gradients and quadrupole couplings", "method": {"name": "r²SCAN+rVV10", "program": "dft", "known_error": "In our tests on 74 crystals, none a known magnet or with a U, 83 quadrupole couplings lay typically 10% from the measured ones, but small ones can be far off, and in four salts with nearly degenerate d orbitals Fe's Mössbauer splittings were mostly 1.6 to 3 times too large."}, "notes": ["The gradients are for atoms at rest. Vzz is the tensor's principal value of largest size. A coupling is the size of eQVzz/h, for the isotope's tabulated quadrupole moment Q (Stone, IAEA, INDC(NDS)-0833, 2021). A site's number counts its element's sites in the structure's order.", "Spin–orbit coupling is left out, which can move the gradients at and beside U. In our tests it moved some heavy elements' by next to nothing, and Bi's in Bi₂Se₃ by over half.", "The remaining notes are on the crystal's structure and ground state.", "A partly filled 5f shell has several states in r²SCAN, and a calculation can end in one that is up to 0.1 eV per atom above the lowest, with another gap and another ranking of the magnetic orders.", "The ground state's moments on uranium are the spins alone, without the orbital moments that spin–orbit coupling brings. The real moments on uranium, and their order, may be quite different, or they may vanish.", "r²SCAN puts the filled 5f levels of uranium too high and the empty ones too low, so the real gap may be much wider than r²SCAN's.", "With spin–orbit coupling a gap in r²SCAN+rVV10 is usually too narrow, so it needn't be nearer the real one than the gap without.", "r²SCAN+rVV10 can choose the wrong magnetic order, or give one to a crystal that really has none."], "caution": "The crystal's structure or ground state is in some doubt; see the notes after the results.", "structure": {"cell": {"a": 11.214, "c": 9.692}, "sites": [["Ba", "4d", 0, 0.5, 0.25], ["U", "4b", 0, 0, 0.25], ["P", "8h", 0.0369, 0.2305, 0], ["S", "8h", 0.1343, 0.0747, 0], ["S", "8h", 0.1395, 0.3764, 0], ["S", "16i", 0.0696, 0.7743, 0.1727]], "relaxed_in": "r²SCAN+rVV10", "starting_structure": "a calculated one from the Materials Project"}, "values": {"sites": {"Ba": {"Vzz_1e21_V_per_m2": 4.56, "asymmetry": 0.05, "isotope": "137Ba", "quadrupole_coupling_size_MHz": 26.0, "highest_NQR_line_MHz": 13.0}, "U": {"Vzz_1e21_V_per_m2": null}, "P": {"Vzz_1e21_V_per_m2": -1.8, "asymmetry": 0.02}, "S1": {"Vzz_1e21_V_per_m2": 16.0, "asymmetry": 0.31, "Vzz_axis": "at right angles to c (towards a neighbouring P)", "isotope": "33S", "quadrupole_coupling_size_MHz": 26.8, "highest_NQR_line_MHz": 13.6}, "S2": {"Vzz_1e21_V_per_m2": 18.9, "asymmetry": 0.06, "Vzz_axis": "at right angles to c (towards a neighbouring P)", "isotope": "33S", "quadrupole_coupling_size_MHz": 31.7, "highest_NQR_line_MHz": 15.9}, "S3": {"Vzz_1e21_V_per_m2": 16.6, "asymmetry": 0.17, "Vzz_axis": "towards a neighbouring P", "isotope": "33S", "quadrupole_coupling_size_MHz": 27.8, "highest_NQR_line_MHz": 14.0}}}, "ground_state": {"method": "r²SCAN+rVV10", "program": "dft", "energy_above_hull_meV_per_atom": 0, "magnetic_order": "ferromagnetic", "kind_of_order_is_decided_in_this_method": false}, "notes_on_the_results": {"notes": ["In 10²¹ V/m², Vzz comes out as −9.45 (asymmetry 0.74) at U. That isn't given as a value, since the f shell may be partly filled, and this calculation can't be relied on for which of its orbitals are filled.", "By Löwdin's projections, S1's p orbital along the axis of Vzz holds 1.20 electrons, and the two across it 1.64 each on average; S2's p orbital along the axis of Vzz holds 1.17 electrons, and the two across it 1.71 each on average; S3's p orbital along the axis of Vzz holds 1.19 electrons, and the two across it 1.65 each on average. These counts move charge from anions to cations, so they compare only between sites with like neighbours, and to about 0.03 electron. In our tests such counts followed large changes of a gradient, but not always those of about 10%.", "The gradients are those of the magnetic state, whose order, uneven filling of the orbitals or slight distortion can give a site a gradient or an asymmetry that the structure's symmetry forbids. Where it makes a site's atoms differ, the largest is given. Vzz runs from +4.08 to +4.56 at Ba, from −9.45 to −9.12 at U and from −1.80 to −1.71 at P. An NQR line leaves out the hyperfine field of that order, which would split it.", "The remaining notes are on the crystal's structure and ground state.", "A distortion to a lower symmetry shifts atoms by up to 0.02 Å, which is averaged out in the structure that is given.", "The ground state's band edges weren't searched for again with spin–orbit coupling, so its gap with that may be too wide."]}, "run_times": {"this_property": ["r²SCAN+rVV10 single point with electric field gradients, with its SCF unconverged (96 atoms, 16 k-points, spin-polarised): 47 min on 16 vCPUs (AMD EPYC).", "r²SCAN+rVV10 single point with electric field gradients (96 atoms, 16 k-points, spin-polarised): 66 min on 16 vCPUs (AMD EPYC).", "r²SCAN+rVV10 single point, with its SCF unconverged (96 atoms, 16 k-points, spin-polarised): 53 min on 16 vCPUs (AMD EPYC).", "r²SCAN+rVV10 single point (96 atoms, 16 k-points, spin-polarised): 1.9 h on 32 vCPUs (Intel Xeon).", "Together these used 106 vCPU-hours."]}}